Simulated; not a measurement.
{"formula": "CaPdNpSe3", "space_group": "P2_1/m", "property": "magnetic ground state among collinear orders", "method": {"name": "r²SCAN", "program": "dft", "known_error": "On compounds of Ce, Yb and the actinides in our tests, it told rightly whether a magnet has a net moment or is an antiferromagnet in 29 of 41, and gave moments to 30 of 43 that have no magnetic order."}, "notes": ["The moments are spins alone, and a site's is that within a sphere whose radius is about 0.4 of its atom's shortest bond.", "A label such as Se1 counts that element's sites, in the structure's order.", "The values with spin–orbit coupling rest on a further run, with no atom moved and the spins started along c. All the others leave it out. A small change in an actinide's spin doesn't show that the coupling matters little.", "The polarisation is averaged over about 0.1 eV.", "A partly filled 5f shell has several states in r²SCAN, and a calculation can end in one that is up to 0.1 eV per atom above the lowest, with another gap and another ranking of the magnetic orders. In our tests, r²SCAN's volumes for metals with moments on uranium, plutonium or americium ran from 6% too small to 15% too large.", "The moments on neptunium are the spins alone, without the orbital moment, which opposes the spin and is usually as large or larger. The real moments on neptunium, and their order, may be quite different, and in many such metals they vanish.", "DFT can miss strong correlation in the 5f bands of neptunium, so the real states at the Fermi level may be quite different.", "r²SCAN can give a metal moments that are too large, or that the real one lacks, and can choose the wrong order."], "caution": "Some of these results are doubtful; see the notes after them.", "structure": {"cell": {"a": 8.361, "b": 4.075, "c": 9.096, "beta": 106.02}, "sites": [["Ca", "2e", 0.1945, 0.25, 0.222], ["Pd", "2e", 0.1034, 0.25, 0.5295], ["Np", "2e", 0.6905, 0.25, 0.183], ["Se", "2e", 0.0824, 0.25, 0.8593], ["Se", "2e", 0.5703, 0.25, 0.8464], ["Se", "2e", 0.7334, 0.25, 0.499]], "relaxed_in": "r²SCAN", "starting_structure": "a calculated one from the Alexandria database"}, "values": {"magnetic_order": "ferromagnetic", "kind_of_order_is_decided_in_this_method": false, "net_moment_μB_per_formula_unit": 3.58, "magnetisation_T": 0.28, "site_moments_μB": {"Np": 3.46, "Se1": -0.04, "Se2": -0.07, "Se3": -0.05}, "spin_polarisation_at_fermi_level_percent": 78, "with_spin_orbit": {"sizes_of_spin_moments_μB": {"Np": 3.22}, "net_spin_moment_μB_per_formula_unit": 3.39}, "without_it_on_the_same_k_points": {"sizes_of_spin_moments_μB": {"Np": 3.46}, "net_spin_moment_μB_per_formula_unit": 3.58}, "list_of_orders": [{"order": "spins opposed in all of the Np–Np pairs at 4.09 Å, half at 4.37 Å, half at 7.03 Å and half at 7.14 Å", "energy_meV_per_magnetic_atom": -9.1}, {"order": "spins opposed in none of the Np–Np pairs at 4.09 Å, none at 4.37 Å, all at 7.03 Å and none at 7.14 Å", "energy_meV_per_magnetic_atom": -5.7}, {"order": "parallel spins", "energy_meV_per_magnetic_atom": 0}, {"order": "spins opposed in none of the Np–Np pairs at 4.09 Å, none at 4.37 Å, all at 7.03 Å and all at 7.14 Å", "energy_meV_per_magnetic_atom": 0.5}]}, "ground_state": {"method": "r²SCAN", "program": "dft", "energy_above_hull_meV_per_atom": 83}, "notes_on_the_results": {"notes": ["By their coarse meshes of k-points, the list's energies can be several meV off.", "The magnetic order is undecided, since a further order might lie lower by a rougher run, and the search that included it couldn't be completed. The values are for the lowest of the others.", "No state is clearly lower than this one, of those found from nine collinear starts. The list's distances and energies, per Np, are from rougher runs with fewer k-points, on the structure to which parallel spins first relaxed. With the two compared states relaxed and with the full k-points, the best other state lies 0.3 meV per Np lower. That is so slight that parallel spins are shown by convention. The list leaves out further states, from +22 up.", "Spin–orbit coupling takes the ground state's density of states at the Fermi level from 0.24 to 0.50 per eV per atom. So large a change may come from a sharp peak, and is then unreliable."]}}